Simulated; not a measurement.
{"formula": "CrFeB", "space_group": "P-62m", "property": "magnetic ground state among collinear orders", "method": {"name": "r²SCAN", "program": "dft", "known_error": "On metals of V to Ni other than oxides and halides in our tests, it told rightly whether a magnet has a net moment or is an antiferromagnet in 82 of 96, made strong magnets' net moments 14% too large on average, and gave moments to 13 of 22 that have no magnetic order. Its competing phases and elements may have used any of our builds. Put on one zero, their energies agreed within 0.13 meV per atom in nine of ten, but about one magnetic run in fifty ended in another state."}, "notes": ["The moments are spins alone, and a site's is that within a sphere whose radius is about 0.4 of its atom's shortest bond.", "A label such as B1 counts that element's sites, in the structure's order.", "r²SCAN puts the magnetic metals Cr, Fe and Co too low in energy beside many of their compounds, so one that has been made can seem unstable, most of all where that element is among its competing phases.", "Plain r²SCAN's moments in the antiferromagnetic metals that we tested were about right where the measured ones are large, but 1 to 2 μB too high where those are about 2 μB or less. Plain r²SCAN also gives moments, small or large, to many metals that have no magnetic order."], "caution": "Some of these results are doubtful; see the notes after them.", "values": {"magnetic_order": "antiferromagnetic", "kind_of_order_is_decided_in_this_method": true, "net_moment_μB_per_formula_unit": 0.0, "site_moments_μB": {"Cr": [0.93, -0.93, 0.77, -0.77], "Fe": [1.68, -1.68, 1.57, -1.57], "B1": [0.12, -0.12], "B2": [0.04, -0.04]}, "list_of_orders": [{"order": "the ground state's order (spins opposed in 2/3 of the Cr–Fe pairs at 2.40 Å, none of the Fe–Fe pairs at 2.87 Å and 2/3 at 3.75 Å)", "energy_meV_per_magnetic_atom": -12.3}, {"order": "parallel spins (1.0 μB on Fe)", "energy_meV_per_magnetic_atom": 0}, {"order": "spins opposed in 1/3 of the Cr–Fe pairs at 2.40 Å, none of the Fe–Fe pairs at 2.87 Å and 2/3 at 3.75 Å (0.2 to 0.8 μB on Cr)", "energy_meV_per_magnetic_atom": 2.6}]}, "structure": {"cell": {"a": 5.729, "c": 2.884}, "sites": [["Cr", "3f", 0.4053, 0, 0], ["Fe", "3g", 0.7452, 0, 0.5], ["B", "1a", 0, 0, 0], ["B", "2d", "1/3", "2/3", 0.5]], "relaxed_in": "r²SCAN", "starting_structure": "a calculated one from the Open Quantum Materials Database"}, "ground_state": {"method": "r²SCAN", "program": "dft", "energy_above_hull_meV_per_atom": 135}, "notes_on_the_results": {"notes": ["By their coarse meshes of k-points, the list's energies can be several meV off.", "Another structure of this formula, one from OQMD in space group Ima2, lies 21 meV per atom below the crystal.", "Spins are opposed in 2/3 of the Cr–Fe pairs at 2.42 Å and in none at 2.49 Å.", "This is the lowest state found from 21 collinear starts. The list's distances and energies, per Cr or Fe atom, are from rougher runs with fewer k-points, on the structure relaxed from parallel spins. With the two compared states relaxed and with the full k-points, this state lies 16.9 meV per Cr or Fe atom below parallel spins. The list leaves out further states, from +22 up.", "By our own fit to the orders' energies, the couplings compete. So a non-collinear order, which this search leaves out, may be lower.", "In its magnetic order, a distortion shifts atoms by up to 0.02 Å, which is averaged out in the structure that is given."]}}